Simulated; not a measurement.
{"formula": "HfZr3CN3", "space_group": "Pm-3m", "property": "orbital make-up of the electronic states", "method": {"name": "r²SCAN, with Löwdin's projections of the states", "program": "our DFT code", "known_error": "In our tests on 61 crystals, our DFT code and VASP agreed within 0.05 eV on a centre and 1 point on a share nine times in ten, but another choice of orbitals often changes a share by 10 to 60% of itself, and typically moves a centre by 0.1 eV, or by 0.3 for an early metal's d and 0.7 for a metal's p."}, "notes": ["Our DFT code projects the states on free atoms' orbitals, made orthogonal by Löwdin's method, and our own script averages over energy, so counts and shares are approximate.", "A shell's centre is the mean energy of the middle 80% of its filled states, over all its element's atoms, and its marks are the means around their 10% and 90% points. Its count includes its share of the bonds, so a formally empty shell has one too.", "What a shell has below the lowest energy that is counted, as in the 2s bands of N, O and F, is left out, so its count can be short.", "Energies are from the Fermi level, and states are counted down to −12 eV. A shell may have gaps between its marks, so its centre is a mean and needn't be a level. Weight in a distant band can pull a mark far out, and the centre too.", "Densities of states are of both spins, and are converged to about 5%, except beside narrow peaks and in dips. Those at the Fermi level are averaged over about 0.1 eV, so beside a steep edge they take in its tail.", "The rest of the states lies in shells that aren't named, such as most elements' outer s, or in no orbital, as between the atoms. Most metals' empty p shells aren't projected on, so their neighbours' counts and shares take in part of that weight.", "These states are calculated without spin–orbit coupling, which would split Hf 5d."], "values": {"filled_shells": {"Hf 5d": {"electrons_per_atom": 2.3, "centre_eV": -4.47, "lower_mark_eV": -6.7, "upper_mark_eV": -0.6}, "Zr 4d": {"electrons_per_atom": 2.5, "centre_eV": -4.27, "lower_mark_eV": -7.6, "upper_mark_eV": -0.8}, "C 2p": {"electrons_per_atom": 3.3, "centre_eV": -3.74, "lower_mark_eV": -5.2, "upper_mark_eV": -1.8}, "N 2p": {"electrons_per_atom": 4.2, "centre_eV": -5.33, "lower_mark_eV": -6.8, "upper_mark_eV": -3.7}}, "states_at_the_fermi_level_per_eV_per_atom": 0.29, "mean_states_per_eV_per_atom_in_ranges_from_the_fermi_level": {"−1.5 to 0 eV": 0.21, "−0.3 to 0 eV": 0.26, "0 to 0.3 eV": 0.3, "0 to 1.5 eV": 0.36}, "shares_at_the_fermi_level_percent": {"Zr 4d": 57, "Hf 5d": 20, "N 2p": 13, "C 2p": 7, "the rest": 4}, "states_at_the_fermi_level_per_eV_per_atom_of_its_element": {"Hf 5d": 0.47, "Zr 4d": 0.43, "C 2p": 0.15, "N 2p": 0.095}}, "structure": {"cell": {"a": 4.602}, "sites": [["Hf", "1a", 0, 0, 0], ["Zr", "3c", 0, 0.5, 0.5], ["C", "1b", 0.5, 0.5, 0.5], ["N", "3d", 0.5, 0, 0]], "relaxed_in": "r²SCAN", "starting_structure": "a calculated one, made by putting other elements into a structure from the Materials Project or the Crystallography Open Database and relaxing it with the learned potential PET-OMat"}, "ground_state": {"method": "r²SCAN", "program": "our DFT code", "energy_above_hull_meV_per_atom": 30, "magnetic_order": "none"}, "notes_on_the_results": {"notes": ["Within 1.5 eV of the Fermi level the density of states, per eV and atom and averaged over about 0.1 eV, is highest (0.43) at +1.20 eV. Within 1.5 eV of the Fermi level it is lowest (0.11) at the lower end of that range."]}, "run_times": {"this_property": ["Our DFT code, r²SCAN single point with density of states (8 atoms, 8×8×8 k-mesh, 14×14×14 k-mesh for the density of states): 18 s on 4 vCPUs (AMD EPYC)."]}}